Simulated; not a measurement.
{"formula": "SrCrZr2N4", "space_group": "Cmcm", "property": "Bader charges", "method": {"name": "r²SCAN, with Bader's analysis of the density", "program": "our DFT code", "known_error": "In our tests on over 100 crystals, our DFT code's and VASP's mean charges of an element differed by 0.01 e in the median, and by about 0.3 e at most, in perchlorates, where our DFT code's match a calculation with all the electrons."}, "notes": ["Sites are numbered by element in the order of the structure's list, and are given only where an element's atoms differ by 0.05 e or more.", "A Bader charge is not an oxidation state: in a salt it's usually smaller, and in an alloy it also counts how the atoms share the space.", "Our own script averages the atoms' charges, and gives any maximum of the density on a bond between two like atoms of a non-metal or metalloid to those atoms.", "Electrons between the atoms, as in an electride, count as an atom's unless the density has a maximum there.", "The remaining notes are on the crystal's structure and ground state.", "A non-collinear magnetic order, of which none was calculated, may be lower.", "r²SCAN can give a metal moments that are too large, or that the real one lacks, and can choose the wrong order."], "caution": "The crystal's structure or ground state is in some doubt; see the notes after the results.", "structure": {"cell": {"a": 3.285, "b": 11.35, "c": 11.265}, "sites": [["Sr", "4c", 0, 0.0954, 0.25], ["Cr", "4c", 0, 0.8274, 0.25], ["Zr", "8f", 0, 0.3692, 0.0428], ["N", "4a", 0, 0, 0], ["N", "4c", 0, 0.4142, 0.25], ["N", "8f", 0, 0.263, 0.6124]], "relaxed_in": "r²SCAN", "starting_structure": "a calculated one from the Alexandria database"}, "values": {"mean_charges_e": {"Sr": 1.45, "Cr": 1.37, "Zr": 2.12, "N": -1.77}, "charges_of_unlike_sites_e": {"N1": -1.88, "N2": -1.7, "N3": -1.74}, "mean_basin_volumes_Å3": {"Sr": 16.2, "Cr": 8.8, "Zr": 11.7, "N": 14.2}}, "ground_state": {"method": "r²SCAN", "program": "our DFT code", "energy_above_hull_meV_per_atom": 56, "magnetic_order": "antiferromagnetic"}, "notes_on_the_results": {"notes": ["The remaining notes are on the crystal's structure and ground state.", "Without a U, r²SCAN may turn an insulating nitride with moments into a metal: in our tests HSE06 opened a gap of over 0.3 eV in 12 of 40 such metals."]}, "run_times": {"this_property": ["Our DFT code, r²SCAN single point with Bader charges (32 atoms, 288 k-points, spin-polarised): 72 s on 16 vCPUs (AMD EPYC)."]}}